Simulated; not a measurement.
{"material": "amorphous SiO₂/largely crystalline HfO₂ with an oxide layer of 75% Sn and 25% Ti", "family": "dipole layers between amorphous silica and largely crystalline hafnia", "design": {"dopant": "Ti", "codopant": "Sn", "share": 75}, "added_cations_1e14_per_cm2": {"Sn": 5.44, "Ti": 1.81}, "method": "Learned potentials made this structure. NEP89 quenched the two films, and PET-MAD relaxed them, and then, with every mass set to 25 u, melted the middle of the stack at 5000 K, held it at 3200 K for 4.5 ps, cooled it to 1400 K in 9 ps and then to 100 K, and relaxed it. r²SCAN at 500 eV (PAW, Γ point, dipole correction) then relaxed it for up to 12 steps, towards 0.12 eV/Å. Atoms tagged 0 stayed where the potentials put them, and those tagged 2 moved as one body. The undoped stacks' and crystalline oxides' values were calculated beforehand in the DFT code, with the same PAW files. A threshold shift is the vacuum step of a blank, which is the same stack with a layer of HfO₂, less this stack's.", "check_against_measurements": "This method missed its check: for six elements, differences between mean shifts were 0.32 V off, where 0.25 was allowed and predicting no change gives 0.44. That supports a large change's direction, and not its size. The other quantities are unchecked. No measured shift was compared for Sn. Measured with Ti alone, in other stacks: about +0.25 V for 1 nm of its oxide (Maeng et al., Applied Physics Letters 96, 082905, 2010).", "limits": "There is no silicon channel, gate metal or fixed charge, and the layer was put at the interface by hand. The potentials have no explicit long-range electrostatics. PET-MAD's energies favour large dipoles more than r²SCAN's do, so it probably exaggerates differences between layers. The slab's free faces can set its gap. The melt's height is fixed by an assumed volume for each oxide, which the added thickness mostly repeats.", "note": "This is one small glass. Its step scatters from glass to glass by 0.6 to 1.2 V, depending on the layer, so only the mean of many is a prediction. A state's shares are as the DFT code divides it among the atoms, and another division would give other shares.", "zero_of_the_shifts": "The blank only adds HfO₂ to HfO₂, which should shift nothing, yet its vacuum step lies 0.26 ± 0.05 V from that of the stack with no layer, for an unknown cause. So the zero of these shifts is unsure by about that much, and those from the blank were mostly more negative than the measured ones. This layer's mean shift is negative from the blank and positive from the stack with no layer, so the calculation doesn't show which way it moves a threshold.", "threshold_shift_of_all_cells_V": {"mean": -0.177, "standard_error": 0.064, "cells": 120, "mean_from_the_stack_with_no_layer": 0.059}, "r2SCAN": {"vacuum_step_hafnia_less_silica_eV": -1.52, "slab_gap_eV": 2.579, "highest_filled_state_shares": {"O": 0.95, "Si": 0.0, "Hf": 0.05, "Sn": 0.0, "Ti": 0.0}, "lowest_empty_state_shares": {"O": 0.55, "Si": 0.01, "Hf": 0.03, "Sn": 0.37, "Ti": 0.04}, "threshold_shift_V": -0.403, "largest_force_left_eV_per_angstrom": 0.106, "dopants": {"Sn": {"effective_coordination_number": 5.11, "oxygen_bond_angstrom": 2.043, "share_of_its_oxygens_on_Si": 0.32, "share_of_its_oxygens_on_Hf": 0.45}, "Ti": {"effective_coordination_number": 4.46, "oxygen_bond_angstrom": 1.883, "share_of_its_oxygens_on_Si": 0.38, "share_of_its_oxygens_on_Hf": 0.12}}, "Si_O_Si_bridges": 43, "oxygens_on_one_Si": 10, "O_O_bonds": 0}, "structure_from_the_learned_potentials": {"cell_angstrom": [10.5, 10.5, 29.0], "elements": "O O O O O Si O Si O O O O Si O Si O Si O Si O O O O Si O Si Si Si O Si O O O Si O Si Si O Si Si O O Si O O Si O Si O O O O O O O Si Si O O O O Si O O O O O O Si O O Si O O O O Hf O Hf Hf Hf Hf O O O O O O O Hf O O O O O O Hf O Hf Hf O O O O O O Hf O O O O Hf O Hf O O O Hf O Hf O O O O Hf O O O O O Hf Hf Hf O O Hf Hf O O Hf O Hf Hf Hf O O Sn O O O O Sn Ti O O Sn Sn O Sn O Sn Ti O O O O O O", "tags": "111010001010100110011111111010010001111111010010001100111010000001000010112111222221212221211121221211112122112121212222221122122212111112112112111111111111111111111111", "positions_angstrom": [[4.196, 1.611, 10.35], [2.558, 7.782, 9.818], [2.763, 7.682, 15.246], [7.817, 4.798, 7.89], [0.346, 3.957, 11.997], [1.522, 1.25, 6.14], [5.402, 3.393, 7.634], [4.64, 0.647, 6.271], [6.557, 8.465, 11.565], [2.52, 8.545, 5.32], [4.244, 4.6, 9.706], [1.077, 5.396, 6.62], [4.298, 0.41, 9.273], [9.558, 6.74, 7.852], [8.636, 4.002, 6.734], [9.765, 0.91, 9.413], [1.705, 6.961, 10.909], [3.071, 0.876, 6.026], [10.462, 2.067, 8.493], [2.298, 7.235, 12.368], [1.966, 3.172, 17.162], [7.591, 6.85, 9.554], [5.923, 0.591, 12.118], [6.066, 6.521, 15.197], [9.341, 1.535, 11.966], [9.26, 6.848, 14.911], [6.34, 9.944, 11.012], [1.106, 8.886, 6.037], [5.943, 5.896, 11.309], [4.436, 5.568, 5.638], [0.708, 10.421, 5.577], [0.682, 3.046, 9.584], [4.964, 9.688, 5.637], [10.241, 6.297, 6.432], [1.336, 2.779, 5.534], [9.607, 7.967, 12.123], [4.843, 4.713, 11.244], [7.597, 0.134, 10.29], [4.954, 1.891, 11.767], [9.096, 0.402, 10.826], [3.72, 4.909, 12.376], [9.484, 5.005, 9.911], [2.011, 4.146, 6.166], [9.42, 9.51, 11.641], [1.316, 8.785, 7.664], [4.153, 4.334, 8.118], [4.143, 1.976, 13.162], [5.995, 3.208, 6.109], [0.04, 7.7, 5.654], [4.352, 5.691, 7.259], [8.394, 6.886, 12.015], [9.896, 7.835, 13.745], [7.597, 3.036, 6.003], [9.241, 5.176, 5.765], [2.834, 10.292, 9.083], [0.392, 4.384, 10.428], [7.073, 6.995, 11.091], [9.753, 3.099, 7.475], [7.633, 6.626, 14.826], [5.626, 4.54, 5.244], [3.855, 8.33, 7.558], [4.02, 8.399, 5.929], [4.667, 7.1, 5.193], [5.421, 1.825, 5.505], [1.115, 1.322, 7.685], [5.172, 9.74, 9.944], [2.792, 3.655, 7.52], [5.012, 0.698, 7.855], [2.661, 8.774, 8.581], [3.067, 4.83, 5.124], [1.582, 5.463, 10.295], [8.626, 5.834, 8.82], [0.664, 0.09, 18.136], [5.648, 2.266, 20.166], [2.235, 1.991, 23.874], [1.628, 1.185, 12.63], [3.789, 9.569, 19.689], [9.379, 8.151, 19.932], [7.485, 8.389, 23.447], [2.233, 5.802, 22.352], [0.484, 8.39, 23.45], [0.485, 3.138, 23.449], [7.485, 6.916, 22.059], [0.06, 2.498, 18.985], [0.484, 9.64, 21.865], [7.731, 5.453, 17.572], [0.485, 1.667, 22.06], [5.735, 7.244, 23.873], [0.485, 4.39, 21.867], [5.81, 6.407, 18.298], [9.232, 9.683, 23.821], [5.132, 6.764, 13.944], [2.103, 5.703, 20.119], [2.884, 8.96, 17.592], [9.233, 1.991, 23.873], [4.051, 10.291, 14.363], [3.985, 8.388, 23.45], [7.483, 1.666, 22.059], [0.493, 9.308, 16.468], [5.734, 5.802, 22.351], [9.498, 5.504, 20.04], [2.504, 3.139, 19.838], [5.631, 5.409, 20.034], [0.443, 5.322, 17.829], [2.234, 7.242, 23.876], [4.93, 3.18, 17.879], [5.733, 0.553, 22.349], [9.234, 7.242, 23.875], [3.693, 2.235, 15.538], [2.225, 8.305, 20.141], [3.982, 4.388, 21.868], [0.5, 9.368, 19.83], [7.484, 9.639, 21.864], [2.477, 6.997, 18.591], [3.982, 9.638, 21.866], [5.744, 10.167, 19.98], [2.232, 9.684, 23.824], [2.233, 0.553, 22.35], [0.484, 6.917, 22.06], [9.234, 0.554, 22.348], [5.734, 1.993, 23.874], [5.733, 4.434, 23.826], [7.602, 0.044, 18.264], [7.459, 2.434, 17.928], [7.484, 3.138, 23.45], [3.984, 1.666, 22.06], [0.608, 7.94, 18.186], [3.984, 6.915, 22.063], [7.482, 4.389, 21.866], [2.231, 4.433, 23.826], [5.863, 1.218, 18.422], [9.234, 5.803, 22.351], [7.7, 9.342, 19.816], [9.424, 3.055, 16.506], [3.827, 0.767, 18.494], [2.009, 1.667, 18.598], [4.481, 3.746, 19.883], [9.234, 4.432, 23.823], [2.101, 0.339, 20.258], [9.211, 1.294, 17.872], [5.735, 9.684, 23.823], [0.615, 4.324, 19.704], [9.283, 6.699, 18.416], [3.984, 3.138, 23.451], [9.301, 0.224, 20.137], [6.867, 2.522, 15.018], [7.499, 3.775, 16.468], [9.603, 7.631, 16.301], [0.185, 7.471, 11.045], [1.677, 10.472, 15.338], [5.579, 7.565, 16.389], [0.58, 4.132, 15.989], [2.448, 1.22, 14.287], [5.759, 5.006, 15.904], [9.914, 5.364, 14.927], [4.076, 9.042, 15.968], [3.201, 6.294, 13.79], [5.67, 3.319, 11.536], [3.76, 4.021, 16.475], [3.801, 5.575, 17.814], [5.345, 1.303, 14.834], [0.27, 2.344, 12.791], [9.511, 0.041, 16.346], [2.473, 4.929, 15.18], [5.471, 0.112, 16.516], [7.327, 7.64, 18.742], [0.899, 2.617, 14.546], [4.484, 7.727, 19.073]]}, "structure_after_r2SCAN": {"cell_angstrom": [10.5, 10.5, 29.0], "elements": "O O O O O Si O Si O O O O Si O Si O Si O Si O O O O Si O Si Si Si O Si O O O Si O Si Si O Si Si O O Si O O Si O Si O O O O O O O Si Si O O O O Si O O O O O O Si O O Si O O O O Hf O Hf Hf Hf Hf O O O O O O O Hf O O O O O O Hf O Hf Hf O O O O O O Hf O O O O Hf O Hf O O O Hf O Hf O O O O Hf O O O O O Hf Hf Hf O O Hf Hf O O Hf O Hf Hf Hf O O Sn O O O O Sn Ti O O Sn Sn O Sn O Sn Ti O O O O O O", "tags": "111010001010100110011111111010010001111111010010001100111010000001000010112111222221212221211121221211112122112121212222221122122212111112112112111111111111111111111111", "positions_angstrom": [[4.234, 1.636, 10.284], [2.62, 7.751, 9.795], [2.836, 7.602, 15.176], [7.817, 4.798, 7.89], [0.334, 3.976, 11.986], [1.522, 1.25, 6.14], [5.402, 3.393, 7.634], [4.64, 0.647, 6.271], [6.569, 8.462, 11.558], [2.52, 8.545, 5.32], [4.262, 4.604, 9.697], [1.077, 5.396, 6.62], [4.29, 0.398, 9.255], [9.558, 6.74, 7.852], [8.636, 4.002, 6.734], [9.734, 0.909, 9.369], [1.718, 6.942, 10.845], [3.071, 0.876, 6.026], [10.462, 2.067, 8.493], [2.26, 7.186, 12.326], [2.034, 3.136, 16.982], [7.596, 6.883, 9.514], [5.96, 0.612, 12.09], [6.14, 6.513, 14.994], [9.301, 1.542, 11.914], [9.327, 6.816, 14.745], [6.338, 9.933, 10.994], [1.106, 8.886, 6.037], [6.009, 5.879, 11.27], [4.436, 5.568, 5.638], [0.708, 10.421, 5.577], [0.669, 3.026, 9.605], [4.964, 9.688, 5.637], [10.241, 6.297, 6.432], [1.336, 2.779, 5.534], [9.66, 7.988, 12.022], [4.909, 4.705, 11.199], [7.581, 0.108, 10.243], [4.999, 1.91, 11.682], [9.075, 0.407, 10.774], [3.782, 4.872, 12.324], [9.468, 5.004, 9.919], [2.011, 4.146, 6.166], [9.44, 9.529, 11.578], [1.316, 8.785, 7.664], [4.153, 4.334, 8.118], [4.136, 1.978, 13.036], [5.995, 3.208, 6.109], [0.04, 7.7, 5.654], [4.352, 5.691, 7.259], [8.449, 6.907, 11.938], [9.982, 7.854, 13.632], [7.597, 3.036, 6.003], [9.241, 5.176, 5.765], [2.822, 10.288, 9.1], [0.379, 4.384, 10.413], [7.103, 7.008, 11.054], [9.753, 3.099, 7.475], [7.706, 6.607, 14.625], [5.626, 4.54, 5.244], [3.855, 8.33, 7.558], [4.02, 8.399, 5.929], [4.667, 7.1, 5.193], [5.421, 1.825, 5.505], [1.115, 1.322, 7.685], [5.145, 9.733, 9.96], [2.792, 3.655, 7.52], [5.012, 0.698, 7.855], [2.661, 8.774, 8.581], [3.067, 4.83, 5.124], [1.58, 5.443, 10.245], [8.626, 5.834, 8.82], [0.735, 0.025, 17.879], [5.723, 2.285, 19.926], [2.355, 1.881, 23.623], [1.646, 1.179, 12.434], [3.904, 9.515, 19.444], [9.48, 8.085, 19.686], [7.605, 8.279, 23.196], [2.353, 5.693, 22.101], [0.605, 8.28, 23.199], [0.605, 3.028, 23.198], [7.605, 6.806, 21.808], [0.145, 2.428, 18.74], [0.604, 9.53, 21.614], [7.823, 5.399, 17.349], [0.605, 1.557, 21.809], [5.856, 7.134, 23.622], [0.605, 4.28, 21.616], [5.921, 6.351, 18.062], [9.353, 9.573, 23.57], [5.182, 6.8, 13.767], [2.221, 5.611, 19.861], [2.976, 8.979, 17.407], [9.354, 1.881, 23.622], [4.137, 10.202, 14.158], [4.105, 8.279, 23.2], [7.604, 1.556, 21.808], [0.568, 9.255, 16.23], [5.854, 5.692, 22.1], [9.611, 5.428, 19.816], [2.592, 3.049, 19.611], [5.736, 5.377, 19.803], [0.504, 5.249, 17.597], [2.354, 7.132, 23.625], [5.078, 3.136, 17.615], [5.854, 0.443, 22.098], [9.354, 7.132, 23.624], [3.725, 2.116, 15.398], [2.347, 8.227, 19.91], [4.102, 4.278, 21.617], [0.607, 9.282, 19.581], [7.604, 9.53, 21.613], [2.59, 6.948, 18.366], [4.103, 9.529, 21.615], [5.858, 10.145, 19.768], [2.352, 9.574, 23.573], [2.354, 0.444, 22.099], [0.605, 6.807, 21.81], [9.355, 0.444, 22.097], [5.854, 1.883, 23.623], [5.854, 4.324, 23.575], [7.705, 0.006, 18.029], [7.568, 2.399, 17.712], [7.604, 3.028, 23.199], [4.105, 1.556, 21.81], [0.734, 7.858, 17.953], [4.104, 6.805, 21.812], [7.602, 4.28, 21.616], [2.352, 4.323, 23.576], [5.971, 1.204, 18.23], [9.355, 5.693, 22.1], [7.803, 9.286, 19.572], [9.474, 3.006, 16.234], [3.94, 0.752, 18.287], [2.096, 1.582, 18.377], [4.543, 3.747, 19.612], [9.354, 4.322, 23.572], [2.192, 0.248, 19.999], [9.304, 1.236, 17.611], [5.855, 9.574, 23.572], [0.717, 4.239, 19.466], [9.374, 6.63, 18.208], [4.105, 3.028, 23.2], [9.42, 0.135, 19.897], [6.836, 2.528, 14.81], [7.547, 3.73, 16.254], [9.642, 7.584, 16.144], [0.216, 7.515, 10.917], [1.751, 10.373, 15.076], [5.676, 7.559, 16.19], [0.639, 4.096, 15.805], [2.503, 1.169, 14.077], [5.832, 5.014, 15.708], [10.02, 5.357, 14.722], [4.159, 9.006, 15.794], [3.258, 6.265, 13.689], [5.748, 3.317, 11.476], [3.82, 3.932, 16.277], [3.903, 5.457, 17.65], [5.393, 1.224, 14.651], [0.286, 2.314, 12.682], [9.604, 0.003, 16.064], [2.531, 4.863, 15.018], [5.561, 0.064, 16.321], [7.415, 7.584, 18.528], [0.995, 2.542, 14.404], [4.594, 7.691, 18.798]]}, "run_times": ["melt and quench of 2 cells with the learned potential PET-MAD, 64 runs (168 atoms): 2,033 to 5,583 s each on 4 vCPUs (AMD EPYC, Intel Xeon).", "r²SCAN relaxation, 127 runs (168 atoms): 109 to 1,089 s each on 16 vCPUs (AMD EPYC, Intel Xeon).", "HSE06 single point, 3 runs (168 atoms): 490 to 1,494 s each on 16 vCPUs (AMD EPYC, Intel Xeon)."]}